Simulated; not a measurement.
{"subject": "Diffusion of one Zn adatom on one layer of pseudomorphic Zn on Cu(111)", "series": ["Adatoms on one layer of pseudomorphic Zn on Cu(111), in which the adatom changes", "Zn adatoms on Cu(111), with a pseudomorphic cap beneath them, in which the cap changes"], "substrate": "The cell has Cu₄₈Zn₁₆ and one adatom, in 10.07 × 10.07 Å at 60°, and is 21.7 Å high. It was cut from the fcc crystal (a = 3.561 Å in r²SCAN+rVV10), with close-packed rows along x, and its lowest 32 atoms are held. The added element's arrangement is a chosen model, begun on the sites that continue the metal's own stacking, and wasn't compared with others, such as mixed, clustered or misfitted ones. The clean slab was relaxed in each semilocal method, also from one random shake, which found nothing lower by over 0.02 eV. No other reconstruction was tried, whatever the real face does.", "method": {"r²SCAN+rVV10": "Plane-wave PAW in the DFT code, with a cutoff of 450 eV (the middle of a smooth one), 3 × 3 k-points centred on Γ, Gaussian smearing of 0.15 eV extrapolated to zero, and a dipole correction. Sites and saddles were run without spin, unless a test of each found a lower magnetic state. Each site and saddle is converged to 0.03 eV/Å on DFT's own forces, and each saddle's DFT curvature along its path is negative or nearly zero, unless a doubt says otherwise. Forces had an SCF tolerance of 1e-6 eV an atom, which is looser than the default. Each energy had the default, and the program's search for lower electronic states.", "PBEsol": "Converged in the same way at its own lattice constant (+0.1%), with a cutoff of 420 eV. Its points began at r²SCAN+rVV10's, and it had no search of its own for other sites or paths.", "RPBE": "Converged in the same way at its own lattice constant (+3.2%), with a cutoff of 420 eV. Its points began at r²SCAN+rVV10's, and it had no search of its own for other sites or paths.", "search": "The learned potential PET-MAD-S v1.6.0, corrected to this case's 12 r²SCAN+rVV10 points, proposed the structures. From 6 unlike places it found 2 sites and traced 1 path between sites, and 4 exchanges with one surface atom, of which DFT followed the lowest if it came within about 0.6 eV of the hops. Every energy here is DFT's, but which sites a saddle joins, and the stability of each point in other directions, rest on that corrected potential. An exchange that DFT didn't follow can still end far below the adatom's lowest site.", "left_out": "The energies have no zero-point or thermal part, and no spin–orbit coupling. The cell is neutral, and the surface has no defects but those named."}, "known_errors": ["No measurement on a strained, capped, alloyed or partly covered metal was compared. Against 87 measured barriers on flat faces, mostly of metals, r²SCAN+rVV10's median error is 26% (0.08 eV), more often too high than too low, which misses our mark of 20%. Between cases that share an adatom or a substrate and differ by over 0.1 eV, it has the right order in 169 of 186 pairs, with a mean error of 47% of the mean difference. The measurements have errors too, and those of different laboratories sometimes differ severalfold. On the 67 that all three have, the median errors are 25% in r²SCAN+rVV10, 26% in PBEsol and 19% in RPBE.", "Against 26 measured adsorption energies of metal atoms, nearly all on metals, r²SCAN+rVV10's median error is 26% (0.53 eV; always guessing the measured median gives 15%), and it binds too strongly in 21. That misses our mark of 10%.", "A harder search from other starts, begun on another potential, was made for 24 random cases of this sort. It changed none of 31 barriers by over 0.03 eV, and 2 more had a value in only one of the searches. Rearranged structures are only met by chance, and it met one over 0.1 eV below the usual search's lowest in 1 of those cases. In one its lowest site was 1.6 eV (20%) higher.", "In 15 random cases on flat metals, two more layers with a finer k-mesh and more vacuum changed barriers by a mean of 0.01 eV (2% of their mean size) and at most 0.03 eV, and adsorption energies by a mean of 0.04 eV (1% or less of their mean size) and at most 0.14 eV. In 1 case the larger cell gave no barrier. In one more the two cells' lowest sites were unlike structures, 2.8 eV apart.", "In 11 random cases on flat metals, a wider cell changed barriers by a mean of 0.01 eV (3% of their mean size) and at most 0.07 eV, and adsorption energies by a mean of 0.04 eV (1% of their mean size) and at most 0.11 eV. In one more the two cells' lowest sites were unlike structures, 1.1 eV apart."], "meanings": "An adsorption energy is from the clean slab and the free atom, and is negative where the atom binds. A barrier for hopping is the highest saddle on the lowest route that was found from the adatom's lowest site to a copy of it, less that site's energy. A structure counts as rearranged, and not as a site, if an atom of the slab has left its place, or if the adatom lies over 2 Å below where it would touch the slab from above (by covalent radii).", "energies_eV": {"barrier for hopping, in the easiest direction": {"r²SCAN+rVV10": 0.024, "PBEsol": 0.024, "RPBE": 0.002}, "adsorption energy": {"r²SCAN+rVV10": -0.599, "PBEsol": -0.547, "RPBE": -0.014}}, "agreement_between_methods": ["The barrier for hopping spans 0.022 eV among these 3 methods, or 132% of their mean size.", "The adsorption energy spans 0.585 eV among these 3 methods, or 151% of their mean size.", "They agree on the sign of each energy that more than one of them gives."], "rates_per_second": {"about": "At 25, 100, 250 and 400 °C, for crossing one copy of that saddle from the site that its barrier counts from, by transition-state theory with no tunnelling or recrossing. Every method takes r²SCAN+rVV10's prefactors, which treat the adatom alone, on a held slab, as a quantum harmonic oscillator. The prefactors haven't been checked against measurements, and an error of 0.1 eV in a barrier changes a rate 49-fold at 25 °C and 5.6-fold at 400 °C.", "hopping, in the easiest direction": {"prefactor": "1.2e12, 1.2e12, 1.2e12, 1.2e12 (from vibrations of 1.6, 1.6 and 3.4 THz at the site, and 2.1 and 3.4 THz across the saddle)", "note": "The barrier is under 3 kT from 25 °C in r²SCAN+rVV10, PBEsol and RPBE. The motion is then no longer by separate hops, and the rate is only a scale.", "r²SCAN+rVV10": "4.7e11, 5.7e11, 7.1e11, 7.9e11", "PBEsol": "4.7e11, 5.7e11, 7.1e11, 7.9e11", "RPBE": "1.1e12, 1.1e12, 1.1e12, 1.2e12", "fastest_over_slowest": "2.4, 2, 1.6, 1.5"}}, "routes_in_r²SCAN+rVV10": {"barrier for hopping, in the easiest direction": "Routes of this height span the whole plane. On the corrected potential one of them has 2 moves, of 1.4 and 1.5 Å, and advances by (1.3, 2.2) Å."}, "sites_and_saddles_in_r²SCAN+rVV10": {"lowest site": {"place": "an fcc hollow (above no atom of the second layer)", "nearest_neighbours_A": "3 Zn at 2.56", "height_over_the_clean_slab's_outermost_atom_A": 1.96, "most_displaced_atom_of_the_slab": "Zn, by 0.13 Å", "adatom's_Bader_charge_e": 0.1, "adatom's_Hirshfeld_moment_muB": 0.0, "change_in_the_work_function_eV": -0.33, "atoms_around_the_adatom_A": "Zn 0.00 0.00 0.00; Zn -1.30 -0.75 -2.07; Zn 1.31 -0.75 -2.07; Zn 0.00 1.51 -2.07; Zn 0.00 -2.91 -1.97; Zn -2.52 1.46 -1.97; Zn 2.53 1.46 -1.97"}, "saddle of the hop": {"energy_over_the_lowest_site_eV": 0.024, "place": "a bridge", "nearest_neighbours_A": "2 Zn at 2.50, 1 Zn at 2.89, 1 Zn at 2.95", "height_over_the_clean_slab's_outermost_atom_A": 1.96, "most_displaced_atom_of_the_slab": "Zn, by 0.17 Å", "adatom's_Bader_charge_e": 0.1, "adatom's_Hirshfeld_moment_muB": 0.0, "change_in_the_work_function_eV": -0.32, "adatom's_rough_share_of_the_motion_along_the_path": 0.98, "atoms_around_the_adatom_A": "Zn 0.00 0.00 0.00; Zn -0.62 -1.17 -2.12; Zn 0.71 1.13 -2.12; Zn -1.85 1.07 -1.95; Zn 1.93 -1.12 -1.93; Zn -3.12 -1.12 -1.97; Zn -0.59 3.26 -1.97; Zn 0.68 -3.31 -1.97; Zn 3.21 1.07 -1.97"}, "other site 1": {"energy_over_the_lowest_site_eV": 0.007, "place": "an hcp hollow (above an atom of the second layer)", "nearest_neighbours_A": "3 Zn at 2.57", "height_over_the_clean_slab's_outermost_atom_A": 1.97, "most_displaced_atom_of_the_slab": "Zn, by 0.12 Å", "adatom's_Bader_charge_e": 0.11, "adatom's_Hirshfeld_moment_muB": 0.0, "change_in_the_work_function_eV": -0.32, "atoms_around_the_adatom_A": "Zn 0.00 0.00 0.00; Zn -0.01 -1.50 -2.08; Zn 1.30 0.76 -2.08; Zn -1.31 0.76 -2.08; Zn 2.52 -1.46 -1.98; Zn -0.01 2.92 -1.98; Zn -2.53 -1.46 -1.98; Cu -0.01 0.00 -4.20"}}, "clean_surface": {"work_function_eV": {"r²SCAN+rVV10": 4.69, "PBEsol": 4.63, "RPBE": 4.29}, "top_layer's_d_band_centre_from_the_Fermi_level_eV": {"r²SCAN+rVV10": {"Zn": -7.65}}}, "free_atom": {"moment_muB": {"r²SCAN+rVV10": 0.0, "PBEsol": 0.0, "RPBE": 0.0}}, "run_times": ["r²SCAN+rVV10 relaxation of a bulk metal in the DFT code (1 atoms): 8 s on 8 vCPUs (AMD EPYC).", "r²SCAN+rVV10 relaxation of a clean slab (64 atoms): 287 s on 16 vCPUs (AMD EPYC).", "search for sites and paths on the learned potential PET-MAD-S v1.6.0 (65 atoms): 219 s on 8 vCPUs (AMD EPYC).", "r²SCAN+rVV10 single points that steer the search in the DFT code, 2 runs (65 atoms): 126 to 210 s each on 16 vCPUs (AMD EPYC 9755).", "search for sites and paths on the learned potential PET-MAD-S v1.6.0, corrected to the DFT points so far, 2 runs (65 atoms): 184 to 376 s each on 8 vCPUs (AMD EPYC).", "r²SCAN+rVV10 points that settle a minimum, and its search for lower states, in the DFT code, 2 runs (65 atoms): 664 to 1,678 s each on 16 vCPUs (Intel Xeon).", "r²SCAN+rVV10 points that settle a saddle, and its search for lower states, in the DFT code (65 atoms): 1,782 s on 16 vCPUs (Intel Xeon Platinum 8488C).", "r²SCAN+rVV10 single point of a clean slab, with the search for lower states, in the DFT code (64 atoms): 370 s on 16 vCPUs (AMD EPYC).", "r²SCAN+rVV10 states of a free atom in the DFT code (1 atoms): 23 s on 8 vCPUs (AMD EPYC).", "r²SCAN+rVV10 single points for the adatom's vibrations in the DFT code, 2 runs (65 atoms): 159 to 172 s each on 16 vCPUs (AMD EPYC).", "PBEsol relaxation of a bulk metal in the DFT code (1 atoms): 7 s on 8 vCPUs (AMD EPYC).", "PBEsol relaxation of a clean slab, 2 runs (64 atoms): 15 to 143 s each on 16 vCPUs (AMD EPYC).", "PBEsol single point of a clean slab, with the search for lower states, in the DFT code (64 atoms): 170 s on 16 vCPUs (AMD EPYC).", "PBEsol states of a free atom in the DFT code (1 atoms): 11 s on 8 vCPUs (AMD EPYC).", "PBEsol points that settle a minimum, and its search for lower states, in the DFT code, 2 runs (65 atoms): 134 to 172 s each on 16 vCPUs (AMD EPYC).", "PBEsol points that settle a saddle, and its search for lower states, in the DFT code (65 atoms): 332 s on 16 vCPUs (Intel Xeon).", "RPBE relaxation of a bulk metal in the DFT code (1 atoms): 6 s on 8 vCPUs (AMD EPYC).", "RPBE relaxation of a clean slab, 2 runs (64 atoms): 15 to 155 s each on 16 vCPUs (AMD EPYC).", "RPBE single point of a clean slab, with the search for lower states, in the DFT code (64 atoms): 149 s on 16 vCPUs (AMD EPYC).", "RPBE states of a free atom in the DFT code (1 atoms): 7 s on 8 vCPUs (AMD EPYC).", "RPBE points that settle a minimum, and its search for lower states, in the DFT code, 2 runs (65 atoms): 179 to 405 s each on 16 vCPUs (AMD EPYC, Intel Xeon).", "RPBE points that settle a saddle, and its search for lower states, in the DFT code (65 atoms): 469 s on 16 vCPUs (Intel Xeon)."]}